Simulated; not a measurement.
{"formula": "C16H15NO2S", "space_group": "P-1", "property": "Bader charges", "method": {"name": "r²SCAN+rVV10, with Bader's analysis of the density", "program": "our DFT code", "known_error": "In our tests on over 100 crystals, our DFT code's and VASP's mean charges of an element differed by 0.01 e in the median, and by about 0.3 e at most, in perchlorates, where our DFT code's match a calculation with all the electrons."}, "notes": ["Sites are numbered by element in the order of the structure's list, and are given only where an element's atoms differ by 0.05 e or more.", "A Bader charge is not an oxidation state: in a salt it's usually smaller, and in an alloy it also counts how the atoms share the space.", "Our own script averages the atoms' charges, and gives any maximum of the density on a bond between two like atoms of a non-metal or metalloid to those atoms.", "The remaining notes are on the crystal's structure and ground state.", "In a crystal of molecules, the gap in r²SCAN+rVV10 was typically 35 to 45% narrower than by G₀W₀ in our tests."], "values": {"mean_charges_e": {"C": 0.15, "H": 0.03, "O": -1.16, "N": -1.33, "S": 0.78}, "charges_of_unlike_sites_e": {"C1": 0.03, "C2": 0.02, "C3": 0.02, "C4": 0.61, "C5": 0.43, "C6": -0.01, "C7": -0.21, "C8": 1.63, "C9": -0.04, "C10": 0.02, "C11": -0.03, "C12": -0.04, "C13": -0.04, "C14": -0.03, "C15": 0.02, "C16": 0.02, "H1": 0.0, "H2": 0.03, "H3": 0.04, "H4": 0.0, "H5": 0.01, "H6": -0.01, "H7": 0.05, "H8": 0.1, "H9": 0.11, "H10": 0.01, "H11": 0.04, "H12": 0.04, "H13": 0.01, "H14": -0.01, "H15": 0.04, "O1": -1.08, "O2": -1.23}, "mean_basin_volumes_Å3": {"C": 9.0, "H": 6.8, "O": 16.6, "N": 17.2, "S": 21.0}}, "structure": {"cell": {"a": 6.842, "b": 9.229, "c": 10.522, "alpha": 102.41, "beta": 96, "gamma": 91.77}, "sites": [["C", "2i", 0.0053, 0.2683, 0.3485], ["C", "2i", 0.0086, 0.0997, 0.3251], ["C", "2i", 0.1603, 0.6744, 0.5711], ["C", "2i", 0.188, 0.1419, 0.7591], ["C", "2i", 0.1897, 0.977, 0.7369], ["C", "2i", 0.2246, 0.2075, 0.8927], ["C", "2i", 0.2238, 0.3618, 0.9139], ["C", "2i", 0.2509, 0.0875, 0.9629], ["C", "2i", 0.2522, 0.6288, 0.0239], ["C", "2i", 0.2584, 0.4791, 0.0314], ["C", "2i", 0.2891, 0.7411, 0.1356], ["C", "2i", 0.3024, 0.4443, 0.1541], ["C", "2i", 0.3333, 0.7054, 0.2571], ["C", "2i", 0.3399, 0.5572, 0.2656], ["C", "2i", 0.3589, 0.7461, 0.6384], ["C", "2i", 0.3596, 0.915, 0.6623], ["H", "2i", 0.0124, 0.6988, 0.7458], ["H", "2i", 0.0422, 0.0675, 0.419], ["H", "2i", 0.1212, 0.0579, 0.2624], ["H", "2i", 0.1478, 0.3173, 0.3988], ["H", "2i", 0.1319, 0.7008, 0.4746], ["H", "2i", 0.162, 0.5534, 0.5551], ["H", "2i", 0.2194, 0.6593, 0.9301], ["H", "2i", 0.2847, 0.8559, 0.1265], ["H", "2i", 0.3076, 0.3288, 0.1605], ["H", "2i", 0.3419, 0.9503, 0.5688], ["H", "2i", 0.3637, 0.793, 0.3448], ["H", "2i", 0.375, 0.5292, 0.36], ["H", "2i", 0.392, 0.7142, 0.7324], ["H", "2i", 0.4779, 0.7073, 0.5796], ["H", "2i", 0.4981, 0.9661, 0.7169], ["O", "2i", 0.2269, 0.9561, 0.8723], ["O", "2i", 0.2866, 0.0896, 0.0784], ["N", "2i", 0.1584, 0.2273, 0.6748], ["S", "2i", 0.1739, 0.4003, 0.7613]], "relaxed_in": "r²SCAN+rVV10", "starting_structure": "a measured one from the Crystallography Open Database"}, "ground_state": {"method": "r²SCAN+rVV10", "program": "our DFT code", "energy_above_hull_meV_per_atom": 177, "magnetic_order": "none"}, "notes_on_the_results": {"notes": ["The remaining notes are on the crystal's structure and ground state.", "Its volume ends 7% smaller than in the measured structure from which it began. The calculation leaves out thermal and zero-point expansion."]}, "run_times": {"this_property": ["Our DFT code, r²SCAN+rVV10 single point with Bader charges (70 atoms, 72 k-points): 46 s on 16 vCPUs (Intel Xeon)."]}}